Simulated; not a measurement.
{"formula": "TiGe2O6", "space_group": "C2/c", "property": "point defect", "of": {"defect": "Ge vacancy"}, "method": {"name": "r²SCAN supercell at one k-point, searched from several starting structures in PBEsol, corrected for its size, and set against HSE06's band edges", "program": "VASP 6.6.1, with our DFT code for the band edges and the permittivity, and pydefect 0.10.1 for the correction"}, "notes": ["Charges from +2 to −4 were calculated, in a supercell of 72 atoms whose images lie 10.0 Å apart. There, at one mean-value k-point, away from Γ, VASP relaxed 59 defect structures with PBEsol, and then, with r²SCAN, the best at each charge that the defect held. A relaxation stops, often at its first step in the second functional, once it is predicted to gain under 4 meV more in the first or 8 meV in the second, and that gain is counted. One that runs out of steps may have up to 50 meV left. The size correction (after Kumagai and Oba) uses a static permittivity of 9.3 to 13.0 by axis.", "Only the nearest neighbours are listed, so longer bonds may be left out.", "The remaining notes are on the crystal's structure and ground state.", "In a wide-gap oxide of Ti, V, Nb, Ta, Mo or W, the gap in r²SCAN is typically 0 to 15% below the measured edge of absorption, by our tests."], "caution": "Some of these results are doubtful; see the notes after them.", "structure": {"cell": {"a": 9.969, "b": 8.89, "c": 5.554, "beta": 109.84}, "sites": [["Ti", "4e", 0, 0.1019, 0.25], ["Ge", "8f", 0.2049, 0.4139, 0.2572], ["O", "8f", 0.1075, 0.0681, 0.6251], ["O", "8f", 0.1346, 0.5232, 0.4444], ["O", "8f", 0.1418, 0.23, 0.2448]], "relaxed_in": "r²SCAN", "starting_structure": "a calculated one from the Materials Project"}, "values": {"stable_charges": null, "transition_levels": null, "formation_energy_with_fermi_level_at_valence_band_top_eV": null, "formation_energy_with_fermi_level_in_mid_gap_eV": null}, "ground_state": {"method": "r²SCAN", "program": "our DFT code", "energy_above_hull_meV_per_atom": 51, "magnetic_order": "none"}, "notes_on_the_results": {"notes": ["The band edges are HSE06's, by our DFT code, 5.1 eV apart. Aligned by the mean electrostatic potential, HSE06's valence-band top lies 0.80 eV below r²SCAN's, and its conduction-band bottom 0.53 eV above r²SCAN's, whose gap is 3.80 eV with the supercell's settings. Unless it is said below, a deep level stays put while those edges move, so its depth changes by that edge's shift.", "The defect's levels aren't settled, since at a charge of +2 and −2 the whole cell rearranged. Started from the same rearrangement, the perfect supercell gains nothing that matters in PBEsol, so the rearrangement is the defect's own, and reaches too far for this cell.", "The study goes on without counting those runs of the defect, so none of the numbers below is settled. As the Fermi level rises through the gap, the defect's charge goes from +2 to +1, then 0, then −1, then −2, then −3, then −4. (+2/+1) lies 0.76 eV above the valence-band top and 4.37 eV below the conduction-band bottom. (+1/0) lies 2.38 eV above the valence-band top and 2.75 eV below the conduction-band bottom. (0/−1) lies 2.80 eV above the valence-band top and 2.33 eV below the conduction-band bottom. (−1/−2) lies 3.25 eV above the valence-band top and 1.87 eV below the conduction-band bottom. (−2/−3) lies 3.32 eV above the valence-band top and 1.80 eV below the conduction-band bottom. (−3/−4) lies 3.72 eV above the valence-band top and 1.41 eV below the conduction-band bottom.", "At a charge of −4, one O atom nearby moves 1.6 Å, and then has 2 Ge at 1.77 to 1.95 Å, while 2 other O atoms move 0.9 to 1.0 Å. At a charge of −3, with one unpaired electron and 77% of the atoms' spin on one O, one O atom nearby moves 1.6 Å, and then has 2 Ge at 1.77 to 1.93 Å, while 2 other O atoms move 0.9 to 1.0 Å. At a charge of −2, one O atom nearby moves 1.6 Å, and then has 2 Ge at 1.77 to 1.94 Å, while 3 other O atoms move 0.9 to 1.0 Å, and two O have formed a bond of 1.45 Å. At a charge of −1, with one unpaired electron and 70% of the atoms' spin on one O, one O atom nearby moves 1.5 Å, into the empty site, and then has 1 O at 1.34 Å, while one other O atom moves 1.1 Å away from the site. At a charge of 0, one O atom nearby moves 1.7 Å, into the empty site, and then has 2 O at 1.42 to 1.46 Å, while one other O atom moves 1.1 Å away from the site.", "Formation energy, not settled: 5.46 eV with the Fermi level in mid-gap (2.33 eV at the valence-band top and −1.95 eV at the conduction-band bottom), under the conditions of growth that favour the defect most, with a chemical potential, counted from the element at 0 K, of −3.25 eV for Ge, in equilibrium with O₂ gas at 1000 K and 1 bar and solid GeO₂ from the Materials Project. Under the conditions that favour it least, it costs 3.25 eV more. Where the energy is below zero, the defect would form until it had moved the Fermi level. These energies put the crystal 51 meV per atom above its competing phases of other formulas, so it is taken as level with them, which narrows the chemical potentials' range or fixes them.", "At a charge of +1 the defect can capture an electron from the conduction-band bottom, which frees 2.75 eV. Its luminescence isn't settled, since its levels aren't, so these numbers are only for information. The atoms then rearrange, by 13.3 amu^½ Å in mass-weighted distance, and give 1.65 eV to phonons, so the emission peaks at 1.10 eV. Of that relaxation, 0.32 eV is the correction for the cell's size, mostly for the ions' polarisation beyond it. The motion and its forces are only those within the cell. An atom moves by 1.5 Å or more, so that distance is too long if a like site lies nearer. By the forces that set off that motion, the phonons' mean energy is 71 meV, and so the Huang–Rhys factor is 23. That makes the band 0.81 eV wide at half its height in the cold, and 0.86 eV at 300 K. The two states' parabolas cross 0.18 eV up, which is the classical barrier to capture without light. Any error in HSE06's gap passes into these energies.", "At a charge of +2, +1, 0, −1 and −2 at least one starting structure didn't settle, or rearranged the whole cell, and is left out. At a charge of −2 or above, the vacancy's holes can bond the anions around it in many ways. So further starting structures brought those anions together, or moved one towards the empty site. The most promising new structures, if any, were also relaxed in r²SCAN, and count where it finds them clearly lower. A still lower one isn't ruled out.", "These further numbers aren't settled. States at a charge of +2 and −2 aren't counted, since the whole cell rearranged. If they are counted, then by r²SCAN's own states, at +2, +1, 0, −1, −2, −3 and −4, (+2/+1) lies 1.55 eV above the valence-band top, (−1/−2) lies 2.05 eV below the conduction-band bottom and (−2/−3) lies 1.63 eV below the conduction-band bottom.", "The remaining notes are on the crystal's structure and ground state.", "The crystal's relaxation moved far from the starting structure."], "on_the_method": {"known_error": "This sort of defect wasn't checked systematically, but donors' levels deeper than 0.1 eV were 0.4 eV from measured ones on average, and anion vacancies' 0.6 eV; formation energies were 0.5 eV off for Schottky and Frenkel pairs, nearly all in halides, and a like calculation of neutral oxygen vacancies was 0.8 eV off."}}, "run_times": {"this_property": ["Our DFT code, r²SCAN single point (18 atoms, 36 k-points): 6 s on 4 vCPUs (AMD EPYC).", "Our DFT code, HSE06 single point with band energies (18 atoms, 30 k-points, bands at 3 k-points): 42 s on 16 vCPUs (AMD EPYC).", "Our DFT code, r²SCAN single point with band energies (18 atoms, 90 k-points, bands at 4 k-points): 39 s on 4 vCPUs (AMD EPYC 7R43).", "Our DFT code, r²SCAN DFPT Γ-point phonons, permittivity and Born charges with their ground state (18 atoms, 36 k-points, further k-points of its own for the field's response): 60 s on 16 vCPUs (Intel Xeon).", "pydefect, finite-size charge corrections, 54 runs: 2 to 5 s each on 4 vCPUs, summing to 2.1 min.", "Its runs, timed or not, include those on the perfect crystal, and any on an element, but not those behind its hull of competing phases."]}}